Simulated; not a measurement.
{"material": "amorphous Ga₇₄In₁₆Zn₁₀ oxide", "family": "amorphous oxide semiconductors", "design": {"base": "Ga", "second": "In", "second_percent": 16, "third": "Zn", "third_percent": 10, "fourth": null, "fourth_percent": 0}, "nominal_atomic_percent": {"Ga": 30.2, "In": 6.53, "O": 59.18, "Zn": 4.08}, "method": "One cell of this glass, which learned potentials quenched from the melt and DFT then relaxed. One cell's values scatter about the glass's. Springs kept the hot anions from pairing. So fast a quench leaves more disorder than a real glass has, and the composition may really crystallise or unmix. VASP then calculated the cells in r²SCAN+rVV10 at one k-point, without spin. A cell counts as relaxed if no force is over 0.15 eV/Å. A learned potential proposes how the ions follow a strain or a field, and directions in which it slides are pinned. That can leave one cell's modulus a fifth too high. The moduli are Voigt's averages, an upper bound. Neighbours are counted within 1.32 times the cation's usual distance to its three nearest anions, and their means are over the cations. The mean bond length averages each kind of bond's median. The formation energy is from the elements' crystals and molecules, whose runs had their own cutoff and k-meshes, with no correction. The electrons' responses are plain r²SCAN's. The spectrum is of independent electrons on a finer mesh, with the empty bands raised by HSE06's shift. Tauc's line is fitted where α is 30,000 to 200,000 per cm, and no gap is given where it ends well below the cells' lowest transitions. The index is at 633 nm, from ε∞ in a finite field, with that spectrum's dispersion.", "check_against_measurements": {"summary": "Against measurements on dense films and bulk glasses of oxides and oxynitrides, this method's mean error, and its root-mean-square error in a change, were: density 1% low and 5% (45 cases); Young's modulus 18% low and 21% (29 cases); index 1% high and 3% (34 cases); dielectric constant κ 3% low and 37% (76 cases); Tauc gap 13% low and 23% (31 cases, and 1 with no value). Over amorphous materials of all sorts, they were 1% high and 2% for 50 bond lengths, and 1% high and 13% for 53 coordination numbers. No formation energy or thermal conductivity was compared.", "properties": {"density": {"bar": "met", "least_change_taken_as_resolved": "12%"}, "Young's modulus": {"bar": "missed, with an error in a change of 21% (23% among films), against a bar of 11% and 64% for predicting no change", "least_change_taken_as_resolved": "26%"}, "refractive index": {"bar": "missed, with an error in a change of 4.1% among films, against a bar of 3.5% and 19% for predicting no change", "least_change_taken_as_resolved": "7%"}, "dielectric constant κ": {"bar": "missed, with an error in a change of 37% (45% among films), against a bar of 15% and 90% for predicting no change", "least_change_taken_as_resolved": "57%"}, "mean bond length": {"bar": "missed, with an error in a change of 2.7% among films, against a bar of 2% and 22% for predicting no change", "least_change_taken_as_resolved": "4%"}, "mean coordination number": {"bar": "missed, with an error in a change of 13% (15% among films), against a bar of 10% and 69% for predicting no change", "least_change_taken_as_resolved": "17%"}}}, "atoms_in_the_cell": {"Ga": 31, "In": 7, "O": 61, "Zn": 4}, "density_g_per_cm3": 5.753, "youngs_modulus_gpa": 115.28, "mean_coordination": 4.833, "mean_bond_length_angstrom": 1.969, "formation_energy_ev_per_atom": -1.95, "static_dielectric_constant": 13.854, "refractive_index": 1.966, "bulk_modulus_gpa": 92.485, "shear_modulus_gpa": 44.604, "electronic_dielectric_constant": 3.728, "hse06_gap_between_levels_at_gamma_ev": 2.88, "failures": [], "structure_from_the_learned_potential": {"cubic_cell_side_angstrom": 10.682, "positions_angstrom": {"Ga": [[1.318, 2.958, 8.177], [3.982, 5.458, 5.253], [5.302, 3.345, 3.404], [8.181, 1.922, 5.275], [3.361, 0.524, 3.199], [9.005, 1.787, 2.503], [0.514, 0.223, 3.662], [2.55, 9.322, 0.999], [0.467, 7.393, 0.069], [7.362, 5.731, 9.471], [9.209, 3.872, 0.673], [6.362, 3.099, 7.884], [0.013, 5.974, 2.603], [2.286, 7.956, 3.764], [10.09, 7.089, 5.357], [4.496, 9.458, 5.436], [9.004, 8.743, 9.123], [3.98, 10.15, 8.772], [9.831, 5.737, 8.099], [6.645, 1.473, 10.615], [4.253, 6.533, 2.104], [9.07, 9.167, 1.837], [7.339, 5.216, 2.477], [1.282, 3.107, 2.399], [9.199, 9.769, 6.446], [4.02, 7.174, 9.73], [6.266, 0.217, 2.979], [6.536, 8.024, 3.611], [5.424, 4.431, 0.311], [3.568, 2.372, 5.932], [2.204, 5.017, 10.613]], "In": [[1.831, 10.462, 6.403], [7.484, 5.125, 5.497], [0.323, 3.837, 5.35], [2.174, 7.277, 7.35], [6.177, 7.529, 7.287], [3.281, 1.952, 10.671], [6.209, 9.007, 0.251]], "O": [[9.89, 0.094, 2.392], [7.41, 1.955, 8.917], [5.581, 5.571, 6.21], [5.882, 4.562, 8.997], [10.589, 4.076, 7.5], [0.164, 6.944, 7.05], [4.638, 2.811, 7.346], [7.083, 5.212, 0.595], [0.744, 5.648, 0.85], [0.986, 9.233, 0.025], [5.686, 7.669, 1.913], [8.887, 8.386, 5.339], [1.764, 2.402, 6.445], [5.87, 8.221, 5.31], [1.949, 9.76, 3.234], [4.015, 5.736, 0.253], [8.357, 9.288, 0.085], [0.67, 7.096, 4.011], [7.974, 2.436, 1.006], [7.686, 8.915, 7.847], [10.122, 7.673, 1.707], [9.019, 4.439, 9.602], [9.765, 2.35, 4.39], [2.031, 6.734, 9.582], [10.421, 2.669, 1.497], [1.751, 1.643, 3.441], [3.676, 6.587, 3.873], [2.285, 9.336, 8.052], [7.596, 3.232, 6.49], [2.593, 3.887, 9.151], [6.182, 7.296, 9.597], [4.187, 6.891, 7.954], [3.993, 3.665, 4.676], [4.885, 1.651, 3.05], [8.009, 0.504, 6.416], [5.201, 2.649, 0.125], [7.404, 6.455, 3.791], [9.159, 4.984, 2.152], [5.706, 0.058, 9.457], [7.558, 9.339, 2.901], [0.08, 10.505, 5.416], [3.969, 8.915, 10.32], [6.318, 0.174, 1.177], [1.032, 4.534, 3.501], [2.631, 5.32, 6.484], [4.975, 9.722, 7.227], [7.978, 6.0, 7.684], [2.527, 3.512, 1.111], [2.789, 0.897, 9.014], [7.583, 1.276, 3.657], [2.717, 7.682, 1.858], [2.776, 8.564, 5.534], [9.725, 7.064, 9.528], [5.171, 4.792, 2.233], [7.029, 3.841, 3.782], [3.491, 0.595, 5.376], [10.122, 9.803, 8.102], [4.797, 9.877, 3.611], [0.212, 1.776, 9.03], [9.521, 5.341, 5.219], [3.15, 0.34, 1.3]], "Zn": [[4.035, 4.75, 7.89], [9.223, 2.612, 8.666], [0.888, 10.566, 9.241], [6.731, 10.67, 7.802]]}}, "structure_relaxed_by_dft": {"cubic_cell_side_angstrom": 10.665, "positions_angstrom": {"Ga": [[1.334, 2.934, 8.179], [3.954, 5.437, 5.244], [5.297, 3.33, 3.411], [8.177, 1.954, 5.254], [3.362, 0.516, 3.191], [9.009, 1.801, 2.485], [0.512, 0.228, 3.653], [2.514, 9.314, 1.029], [0.455, 7.365, 0.064], [7.373, 5.75, 9.458], [9.225, 3.886, 0.659], [6.36, 3.098, 7.878], [0.005, 5.955, 2.605], [2.279, 7.933, 3.756], [10.059, 7.076, 5.347], [4.464, 9.437, 5.436], [8.998, 8.748, 9.099], [3.964, 10.135, 8.767], [9.817, 5.721, 8.081], [6.652, 1.476, 10.604], [4.246, 6.518, 2.093], [9.061, 9.156, 1.824], [7.322, 5.183, 2.488], [1.306, 3.104, 2.398], [9.162, 9.756, 6.416], [4.006, 7.174, 9.721], [6.268, 0.204, 2.986], [6.52, 8.005, 3.612], [5.438, 4.434, 0.301], [3.565, 2.346, 5.915], [2.203, 5.007, 10.599]], "In": [[1.794, 10.476, 6.439], [7.471, 5.133, 5.514], [0.353, 3.841, 5.345], [2.162, 7.272, 7.333], [6.16, 7.531, 7.281], [3.29, 1.959, 10.645], [6.193, 9.003, 0.253]], "O": [[9.884, 0.098, 2.363], [7.412, 1.945, 8.903], [5.546, 5.534, 6.221], [5.886, 4.566, 8.985], [10.586, 4.054, 7.487], [0.155, 6.947, 7.044], [4.64, 2.791, 7.329], [7.099, 5.224, 0.593], [0.701, 5.59, 0.829], [0.955, 9.221, 0.033], [5.678, 7.657, 1.9], [8.835, 8.361, 5.317], [1.758, 2.346, 6.446], [5.836, 8.186, 5.31], [1.941, 9.729, 3.18], [4.018, 5.725, 0.249], [8.343, 9.297, 0.075], [0.657, 7.093, 4.001], [7.967, 2.458, 1.003], [7.679, 8.921, 7.82], [10.089, 7.638, 1.698], [9.012, 4.45, 9.56], [9.783, 2.349, 4.374], [2.012, 6.724, 9.573], [10.438, 2.668, 1.475], [1.766, 1.64, 3.451], [3.682, 6.584, 3.871], [2.283, 9.317, 8.057], [7.634, 3.247, 6.519], [2.614, 3.878, 9.136], [6.169, 7.301, 9.574], [4.167, 6.883, 7.938], [3.953, 3.648, 4.653], [4.889, 1.632, 3.064], [7.981, 0.524, 6.391], [5.205, 2.651, 0.128], [7.384, 6.432, 3.802], [9.144, 4.945, 2.184], [5.685, 0.074, 9.448], [7.553, 9.319, 2.903], [0.072, 10.461, 5.395], [3.954, 8.912, 10.327], [6.32, 0.178, 1.181], [1.058, 4.537, 3.5], [2.586, 5.297, 6.47], [4.973, 9.698, 7.227], [7.96, 6.015, 7.645], [2.566, 3.518, 1.125], [2.769, 0.917, 8.983], [7.589, 1.274, 3.646], [2.684, 7.633, 1.837], [2.738, 8.554, 5.53], [9.682, 7.052, 9.511], [5.204, 4.786, 2.239], [7.021, 3.813, 3.83], [3.479, 0.564, 5.371], [10.129, 9.797, 8.064], [4.784, 9.833, 3.595], [0.196, 1.784, 9.04], [9.514, 5.318, 5.209], [3.145, 0.355, 1.286]], "Zn": [[4.054, 4.757, 7.868], [9.204, 2.633, 8.596], [0.871, 10.57, 9.258], [6.725, 0.013, 7.797]]}}, "run_times": ["melt and quench on the learned potential PET-MAD-S 1.6 (with VASP's single points, to correct its pressure), 6 runs (98 to 103 atoms): 3,128 to 4,544 s each on 16 vCPUs (AMD EPYC).", "r²SCAN+rVV10 relaxation in VASP, 6 runs (98 to 103 atoms): 1,105 to 4,622 s each on 16 vCPUs (AMD EPYC).", "r²SCAN response to a field in VASP, 4 runs (98 to 103 atoms): 1,813 to 3,137 s each on 16 vCPUs (AMD EPYC, Intel Xeon).", "r²SCAN+rVV10 force constants in VASP, 4 runs (98 to 103 atoms): 1,413 to 2,549 s each on 16 vCPUs (AMD EPYC, Intel Xeon).", "r²SCAN+rVV10 elastic constants in VASP, 6 runs (98 to 103 atoms): 2,590 to 4,509 s each on 16 vCPUs (AMD EPYC).", "HSE06 levels in VASP, 4 runs (98 to 103 atoms): 380 to 962 s each on 16 vCPUs (AMD EPYC).", "r²SCAN optical spectrum in VASP, 4 runs (98 to 103 atoms): 1,164 to 2,980 s each on 16 vCPUs (AMD EPYC, Intel Xeon)."]}